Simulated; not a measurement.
{"formula": "Pb2CoWO6", "space_group": "C2/m", "property": "magnetic ordering temperature, exchange couplings and magnons", "method": {"name": "r²SCAN+U (U = 2.3 eV on Co and 3 eV on W) fit to collinear orders' energies, with a classical Monte Carlo", "program": "The DFT code and UppASD 6.0.2", "known_error": "On oxides and fluorides with a U it was mostly too low, and came within a quarter of the measured ordering temperature for 7 of 9 in our first test but only 1 of 11 in a second, where it gave 0.1 to 2 times the measured one, and it was far too high for a ferromagnetic iodide."}, "notes": ["The couplings are from the energies of collinear orders, with the relaxed crystal held. 18 runs were made, in cells of up to 40 atoms. The k-meshes have 16 to 36 points.", "The magnons are from linear spin-wave theory without anisotropy.", "The Curie–Weiss temperature is much rougher than an ordering temperature, and can have the wrong sign where couplings compete.", "A coupling's neighbours are the number of such pairs that an atom of its first site has, on average.", "With the same couplings, quantum spins S would have mean-field and Curie–Weiss temperatures (S + 1)/S times as large as these classical ones.", "With a U the couplings and magnons may still be too strong. Classical spins order too low, which can hide that in the temperature.", "The values leave out spin–orbit coupling.", "The remaining notes are on the crystal's structure and ground state.", "In our tests on oxides, the gap in r²SCAN with a U missed measured ones by 0.5 eV on average, and was about as often too wide as too narrow.", "r²SCAN+U can choose the wrong magnetic order, or give one to a crystal that really has none."], "caution": "Some of these results are doubtful; see the notes after them.", "values": {"neel_temperature_K": 20, "mean_field_temperature_K": 27, "curie_weiss_temperature_K": -28, "model_keeps_the_order": true, "magnon_bandwidth_meV": 4.7, "fastest_magnon_speed_km_per_s": 3.3, "mean_spins_with_what_they_induce_μB": {"Co": 3.0}, "chief_couplings": [{"pair": "Co–Co", "distance_Å": 5.63, "neighbours": 4, "spins": "parallel", "J_meV": -0.05}, {"pair": "Co–Co", "distance_Å": 5.66, "neighbours": 4, "spins": "opposed", "J_meV": -0.05}, {"pair": "Co–Co", "distance_Å": 7.94, "neighbours": 2, "spins": "opposed", "J_meV": -1.11}, {"pair": "Co–Co", "distance_Å": 8.03, "neighbours": 4, "spins": "opposed", "J_meV": -1.16}]}, "measured": ["Measured on Pb2CoWO6 (phase not stated): Néel temperature 9 K (approximate)."], "structure": {"cell": {"a": 9.746, "b": 5.647, "c": 5.71, "beta": 125.49}, "sites": [["Pb", "4i", 0.25, 0, 0.7391], ["Co", "2a", 0, 0, 0], ["W", "2d", 0, 0.5, 0.5], ["O", "4i", 0.2623, 0, 0.2042], ["O", "8j", 0.034, 0.2596, 0.2976]], "relaxed_in": "r²SCAN+U (U = 2.3 eV on Co and 3 eV on W)", "starting_structure": "a calculated one from the Materials Project"}, "ground_state": {"method": "r²SCAN+U", "program": "dft", "energy_above_hull_meV_per_atom": 19, "magnetic_order": "antiferromagnetic"}, "notes_on_the_results": {"notes": ["They are fitted to E = −Σ J e·e over pairs of unit vectors, so a positive J favours parallel spins. There are 6 couplings, out to 8.0 Å, which take in those of longer bonds. Of the couplings, 2 are too small to tell from none, and taken as none. The fit misses the energies by 0.02 meV per spin, where those energies span 7.1 meV per spin.", "All of one atom's couplings add up to: Co +6.85 meV. In such a sum each counts as positive where it favours this order. In the model, parallel spins lie 7.0 meV per spin above this order, with the structure held.", "This order isn't quite stable in the model, but cooling it in UppASD finds nothing that is lower by a thousandth of its energy."]}, "run_times": {"this_property": ["r²SCAN+U single point, 6 runs (20 atoms, spin-polarised): from 22 s (32 k-points) to 30 s (36 k-points) on 4 vCPUs (AMD EPYC), summing to 2.7 min.", "r²SCAN+U single point, 12 runs (spin-polarised): from 10 s (20 atoms, 32 k-points) to 26 s (40 atoms, 16 k-points) on 16 vCPUs (AMD EPYC), summing to 3.5 min.", "UppASD, classical Heisenberg Monte Carlo temperature scan with the model's ground state and spin waves (2 spins and 14 couplings per cell, supercells of some thousands of spins): 15 s on 16 vCPUs (Intel Xeon).", "Together these used 71 vCPU-minutes."]}}